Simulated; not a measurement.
{"formula": "YFe9Al2", "space_group": "P4/mbm", "property": "magnetic ground state among collinear orders", "method": {"name": "r²SCAN", "program": "dft", "known_error": "On metals of V to Ni other than oxides and halides in our tests, it told rightly whether a magnet has a net moment or is an antiferromagnet in 82 of 96, made strong magnets' net moments 14% too large on average, and gave moments to 13 of 22 that have no magnetic order. Its competing phases and elements may have used any of our builds. Put on one zero, their energies agreed within 0.13 meV per atom in nine of ten, but about one magnetic run in fifty ended in another state."}, "notes": ["The moments are spins alone, and a site's is that within a sphere whose radius is about 0.4 of its atom's shortest bond.", "A label such as Fe1 counts that element's sites, in the structure's order.", "r²SCAN puts the magnetic metals Cr, Fe and Co too low in energy beside many of their compounds, so one that has been made can seem unstable, most of all where that element is among its competing phases.", "Plain r²SCAN's moments in the antiferromagnetic metals that we tested were about right where the measured ones are large, but 1 to 2 μB too high where those are about 2 μB or less. Plain r²SCAN also gives moments, small or large, to many metals that have no magnetic order."], "caution": "Some of these results are doubtful; see the notes after them.", "structure": {"cell": {"a": 8.276, "c": 4.869}, "sites": [["Y", "2a", 0, 0, 0], ["Fe", "2c", 0, 0.5, 0.5], ["Fe", "8j", 0.0673, 0.2115, 0.5], ["Fe", "8k", 0.1769, 0.6769, 0.2475], ["Al", "4g", 0.3799, 0.8799, 0]], "relaxed_in": "r²SCAN", "starting_structure": "a calculated one from the Alexandria database"}, "values": {"magnetic_order": "antiferromagnetic", "kind_of_order_is_decided_in_this_method": true, "net_moment_μB_per_formula_unit": 0.0, "site_moments_μB": {"Fe1": [2.46, -2.46], "Fe2": [2.82, -2.82], "Fe3": [2.64, -2.64]}, "list_of_orders": [{"order": "the ground state's order (spins opposed in none of the Fe1–Fe3 pairs at 2.41 Å, all of the Fe3–Fe3 pairs at 2.41 Å and none of the Fe1–Fe2 pairs at 2.44 Å)", "energy_meV_per_magnetic_atom": -9.7}, {"order": "parallel spins", "energy_meV_per_magnetic_atom": 0}, {"order": "spins opposed in half of the Fe1–Fe3 pairs at 2.41 Å, none of the Fe3–Fe3 pairs at 2.41 Å and half of the Fe1–Fe2 pairs at 2.44 Å", "energy_meV_per_magnetic_atom": 79}, {"order": "spins opposed in all of the Fe1–Fe3 pairs at 2.41 Å, all of the Fe3–Fe3 pairs at 2.41 Å and all of the Fe1–Fe2 pairs at 2.44 Å", "energy_meV_per_magnetic_atom": 100}]}, "ground_state": {"method": "r²SCAN", "program": "dft", "energy_above_hull_meV_per_atom": 78}, "notes_on_the_results": {"notes": ["By their coarse meshes of k-points, the list's energies can be several meV off.", "Spins are opposed in all of the Fe3–Fe3 pairs at 2.41 Å and in none of the Fe1–Fe2 pairs at 2.45 Å. The spins form (001) layers 1.2 to 2.4 Å apart, three up and three down.", "This is the lowest state found from 90 collinear starts. The list's distances and energies, per Fe, are from rougher runs with fewer k-points, on the structure relaxed from parallel spins. With the two compared states relaxed and with the full k-points, this state lies 12.6 meV per Fe below parallel spins. The list leaves out further states, from +81 up."]}}